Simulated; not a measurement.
{"title": "On LaCl₃(10-10), one La atom takes 2 tfac in exchange for the surface's halide", "sort": "ligand exchange", "process": "A model of a step in thermal atomic layer etching. Materials and reagents are varied systematically, so this pair needn't be a known or workable etch.", "surface": "LaCl₃(10-10). The reacting atom is one of the top La atoms, chosen for its low coordination. It starts with 8 Cl as neighbours, of which no Cl is terminal.", "notation": "Each energy is that of its equation's right side less the left, so it's negative where energy is released. What isn't in square brackets is a gas. tfac is trifluoroacetylacetonate.", "series": [{"series": "On chlorides, heavier halides and chlorinated surfaces, a metal atom takes 2 tfac in exchange for the surface's halide", "what_changes": "the surface", "here": "LaCl₃(10-10)"}, {"series": "On LaCl₃(10-10), one La atom takes 2 of an anionic ligand in exchange for the surface's halide", "what_changes": "the ligand", "here": "tfac"}, {"series": "On LaCl₃(10-10), one La atom takes one tfac after another", "what_changes": "their number", "here": 2}], "method": {"slab": "The slab was cut from the crystal, at r²SCAN+rVV10's lattice, as a stoichiometric and nonpolar one whose ending the learned potential PET-MAD chose. Both its sides were relaxed in r²SCAN+rVV10 before its lowest atoms were held. For this record DFT relaxed all but the 24 held atoms of the slab's 96 (La₂₄Cl₇₂), in a periodic cell of 14.92 by 15.09 Å at 60° (1.96 nm²) that is 32.5 Å high.", "dft": "Plane-wave PAW DFT in our DFT code, with a cutoff of 570 eV (around which the plane waves fade out), the Γ point alone, Gaussian smearing of 0.02 eV and a dipole correction. Each gas is one molecule in a box, at the same cutoff. Structures were converged on r²SCAN+rVV10's own forces, to 0.03 eV/Å unless a doubt says otherwise, by our optimiser, in which a learned potential only chooses the next point. Each energy is then a single point with a search for lower electronic states, magnetic ones included. The values in HSE06-D3(BJ), rev-vdW-DF2, RPBE and ωB97M-V are such single points on r²SCAN+rVV10's structures, and not those methods' own minima or saddles. RPBE has no dispersion term, so can put a state that dispersion binds, as it does a large adsorbed molecule, far too high.", "search": "Each changed surface was searched with the potential PET-MAD-S 1.6, learned from r²SCAN without spin, with D3(BJ) added, in 144 to 528 relaxations from random starts, short hot dynamics, ligands placed anew and hops of anions. Only forms in which every ligand is whole and bonded to the reacting atom, and no other metal atom has moved by over 1.6 Å, were counted. Those counts include a deeper search, from new starts and with more moves of anions, for the surface with 2 tfac on its La atom and 2 Cl fewer and the surface without its La atom and 3 Cl. The vacancy was also searched without the limit on moves, which gained 0.1 eV at most. Molecules' shapes and spins were searched with the learned potential OrbMol-v2. DFT relaxed the lowest one or few of each, and its own lowest is given. A lower form may exist.", "crystal": "The bulk crystal is LaCl₃ in the space group P6_3/m, relaxed in r²SCAN+rVV10, with a 4×4×5 mesh of k-points."}, "known_errors": ["This sort missed our check against the temperatures at which chlorosilanes and TiCl₄ begin to etch fluoride powders, which tests only an order. Over 17 cases, the energy of an atom's whole removal from one flat face in r²SCAN+rVV10 put 28 of 38 like pairs (74%) in the measured order, where the mark was 75% and chance gives 50%. Those cases rest on seven slabs, and no other ligand or sort of surface was tested.", "A search with twice the effort and another seed led DFT to a form of one of the changed surfaces over 0.1 eV lower in 11 of 46 repeated cases (by up to 1.33 eV). Those repeats were made without any deeper search. On halides, slabs with 1.5 to 2.1 times the atoms changed 12 cases' energies by 0.076 eV on average (2.1% of their mean size), and by at most 0.22. VASP, on the same structures and where it found the same total moments, changed 26 cases' energies by 0.035 eV on average (1.3% of their mean size), and by at most 0.18. A finer k-mesh changed 24 cases' energies by 0.007 eV on average (0.2% of their mean size), and by at most 0.08.", "With two or more ligands on the atom, one search alone can miss a far lower form. ", "Molecules and crystals passed our check of the changes between like cases, against measured or tabulated enthalpies, which include the vibrations that these energies lack. r²SCAN+rVV10's mean errors, with their shares of the enthalpies' mean size, were 0.17 eV (5%) for 19 sublimations of halides, 0.10 eV (9%) for 13 gaseous dimers and adducts, 0.31 eV (33%) for 9 gas reactions that each exchange two to four F for Cl (half of it from InF₃ alone) and 0.33 eV (35%) for 4 reactions that form gaseous acetylacetonates. In the first two groups its values mostly lie above the enthalpies. On r²SCAN+rVV10's structures the four shares were 4, 8, 50 and 52% in HSE06-D3(BJ); 11, 10, 39 and 46% in rev-vdW-DF2; 43, 42, 41 and 53% in RPBE; 4, 5, 35 and 24% in ωB97M-V.", "Energies are electronic ones, extrapolated to no smearing, with no zero-point, thermal or entropy terms and no spin–orbit coupling. They hold for this slab and coverage, and the slab's size wasn't varied for this case.", "These are differences between minima. No barrier was calculated, nor any decomposition of the ligands, and each gas is the one written molecule, though some would condense or form larger ones."], "values": [{"quantity": "energy to take up the last ligand from its acid", "definition": "[the surface with 1 tfac on its La atom and 1 Cl fewer] + Htfac → [the surface with 2 tfac on its La atom and 2 Cl fewer] + HCl", "eV": {"r²SCAN+rVV10": -0.26, "HSE06-D3(BJ)": -0.05, "rev-vdW-DF2": -0.15, "RPBE": 0.8, "ωB97M-V": -0.44}, "agreement": "The 4 methods with dispersion agree on the sign, and span 0.39 eV, or 150% of r²SCAN+rVV10's value. RPBE, without dispersion, has the opposite sign to r²SCAN+rVV10."}, {"quantity": "energy for the atom to leave with its ligands", "definition": "[the surface with 2 tfac on its La atom and 2 Cl fewer] → [the surface without its La atom and 3 Cl] + LaCl(tfac)₂", "eV": {"r²SCAN+rVV10": 4.49, "HSE06-D3(BJ)": 4.44, "rev-vdW-DF2": 3.94, "RPBE": 0.58, "ωB97M-V": 4.99}, "agreement": "The 4 methods with dispersion agree on the sign, and span 1.05 eV, or 23% of r²SCAN+rVV10's value. RPBE, without dispersion, has the same sign as r²SCAN+rVV10."}, {"quantity": "energy for the atom to leave as its plain halide", "definition": "[the starting surface] → [the surface without its La atom and 3 Cl] + LaCl₃", "eV": {"r²SCAN+rVV10": 4.93, "HSE06-D3(BJ)": 5.1, "rev-vdW-DF2": 4.51, "RPBE": 2.21, "ωB97M-V": 5.44}, "agreement": "The 4 methods with dispersion agree on the sign, and span 0.93 eV, or 19% of r²SCAN+rVV10's value. RPBE, without dispersion, has the same sign as r²SCAN+rVV10."}, {"quantity": "energy of the whole removal from this site", "definition": "[the starting surface] + 2 Htfac → [the surface without its La atom and 3 Cl] + LaCl(tfac)₂ + 2 HCl", "eV": {"r²SCAN+rVV10": 4.06, "HSE06-D3(BJ)": 4.24, "rev-vdW-DF2": 3.66, "RPBE": 1.67, "ωB97M-V": 4.33}, "agreement": "The 4 methods with dispersion agree on the sign, and span 0.67 eV, or 17% of r²SCAN+rVV10's value. RPBE, without dispersion, has the same sign as r²SCAN+rVV10."}, {"quantity": "energy of the whole removal from the bulk crystal", "definition": "[one La atom's share of the bulk crystal] + 2 Htfac → LaCl(tfac)₂ + 2 HCl", "eV": {"r²SCAN+rVV10": 2.62, "HSE06-D3(BJ)": 2.79, "rev-vdW-DF2": 2.34, "RPBE": 0.96, "ωB97M-V": 2.69}, "agreement": "The 4 methods with dispersion agree on the sign, and span 0.45 eV, or 17% of r²SCAN+rVV10's value. RPBE, without dispersion, has the same sign as r²SCAN+rVV10."}], "notes": ["With 2 tfac, a ligand is mainly bonded to a neighbouring La atom."], "states": {"about": "All of these are r²SCAN+rVV10's, unless a key names another method. An atom's number is its place in the cell, and a bonded neighbour is any atom within about 1.3 times the sum of the covalent radii. A slab's gap and edges are those of the whole thin slab at its k-points, surface states and underside included, so they aren't the material's own. Where a molecule has no bound empty level, its LUMO is a state of its box. The dipole is the whole cell's, and is positive where its positive end is on top. Numbers differ from state to state. Positions are those of the reacting atom, its ligands and their bonded neighbours, or of the atoms around a vacancy, with the vacuum along +z.", "each": [{"state": "the starting surface", "formula": "La₂₄Cl₇₂", "bonded_neighbours_Å": {"La22": "8 Cl at 2.87 to 3.00"}, "bonds_that_tie_it_to_the_surface_Å": {"La22": [2.87, 2.87, 2.89, 2.93, 2.95, 2.95, 3.0, 3.0]}, "bader_charges_e": {"La22": 2.14}, "gap_eV": {"r²SCAN+rVV10": 4.34, "HSE06-D3(BJ)": 5.71}, "band_edges_from_the_vacuum_eV": {"r²SCAN+rVV10": {"highest_filled": -8.01, "lowest_empty": -3.68}, "HSE06-D3(BJ)": {"highest_filled": -8.57, "lowest_empty": -2.87}}, "dipole_e_Å": -0.01, "positions_Å": "La22 11.19 1.09 16.20; Cl56 10.42 -1.09 14.37; Cl57 13.23 -1.09 16.48; Cl65 12.98 1.09 13.88; Cl75 10.42 3.28 14.37; Cl76 13.23 3.28 16.48; Cl77 8.31 1.09 15.90; Cl85 10.32 -1.09 17.85; Cl89 10.31 3.28 17.85"}, {"state": "the surface with 1 tfac on its La atom and 1 Cl fewer", "formula": "La₂₄C₅H₄O₂Cl₇₁F₃", "other_starts_relaxed_by_dft_lie_higher_by_eV": [0.01, 0.05, 0.07], "bonded_neighbours_Å": {"La22": "O105 2.29, Cl77 2.90, Cl76 2.92, Cl75 2.94, Cl65 2.94, Cl88 2.95, Cl56 2.96, Cl57 3.06"}, "bonds_that_tie_it_to_the_surface_Å": {"La22": [2.9, 2.92, 2.94, 2.94, 2.95, 2.96, 3.06]}, "ligands'_bonds_to_metal_atoms_Å": ["tfac: O96–La14 2.32, O105–La22 2.29"], "rise_from_its_starting_place_Å": 0.02, "bader_charges_e": {"La22": 2.17, "O96": -1.25, "O105": -1.26, "sum over the ligands": -0.7}, "gap_eV": {"r²SCAN+rVV10": 3.45, "HSE06-D3(BJ)": 4.29}, "dipole_e_Å": 0.46}, {"state": "the surface with 2 tfac on its La atom and 2 Cl fewer", "formula": "La₂₄C₁₀H₈O₄Cl₇₀F₆", "other_starts_relaxed_by_dft_lie_higher_by_eV": [0.04, 0.07, 0.08], "bonded_neighbours_Å": {"La22": "O95 2.35, O104 2.67, O109 2.80, Cl77 2.92, Cl56 2.97, Cl57 2.98, Cl75 2.99, Cl65 2.99, Cl76 3.04"}, "bonds_that_tie_it_to_the_surface_Å": {"La22": [2.92, 2.97, 2.98, 2.99, 2.99, 3.04]}, "ligands'_bonds_to_metal_atoms_Å": ["tfac: O95–La22 2.35, O104–La20 2.69, O104–La22 2.67", "tfac: O109–La14 2.56, O109–La22 2.80, O118–La14 2.36"], "rise_from_its_starting_place_Å": 0.12, "bader_charges_e": {"La22": 2.21, "O95": -1.23, "O104": -1.27, "O109": -1.26, "O118": -1.23, "sum over the ligands": -1.5}, "gap_eV": {"r²SCAN+rVV10": 3.22, "HSE06-D3(BJ)": 4.1}, "band_edges_from_the_vacuum_eV": {"r²SCAN+rVV10": {"highest_filled": -6.78, "lowest_empty": -3.55}, "HSE06-D3(BJ)": {"highest_filled": -7.25, "lowest_empty": -3.15}}, "dipole_e_Å": 0.85, "positions_Å": "La14 11.24 -3.28 16.33; La20 11.18 5.47 16.09; La22 11.18 1.12 16.32; Cl56 10.41 -1.08 14.47; Cl57 13.23 -1.04 16.46; Cl65 12.96 1.13 13.92; Cl75 10.41 3.27 14.39; Cl76 13.19 3.39 16.49; Cl77 8.29 1.12 15.90; O95 12.02 1.17 18.52; C96 11.94 1.87 19.56; C97 12.78 1.37 20.75; F98 11.97 0.80 21.67; F99 13.68 0.47 20.38; F100 13.42 2.38 21.36; C101 11.11 2.97 19.79; C102 10.29 3.56 18.82; C103 9.21 4.49 19.27; O104 10.41 3.35 17.56; H105 11.05 3.34 20.81; H106 8.26 4.00 19.04; H107 9.21 5.43 18.71; H108 9.25 4.70 20.33; O109 10.37 -1.23 17.60; C110 10.20 -1.20 18.87; C111 9.05 -0.28 19.30; F112 8.98 -0.06 20.61; F113 7.88 -0.79 18.90; F114 9.18 0.93 18.70; C115 10.89 -1.85 19.86; C116 11.99 -2.72 19.61; C117 12.93 -3.06 20.72; O118 12.22 -3.20 18.48; H119 10.64 -1.62 20.89; H120 13.81 -2.43 20.60; H121 13.25 -4.10 20.62; H122 12.50 -2.87 21.70"}, {"state": "Htfac", "formula": "C₅H₅O₂F₃", "bonded_neighbours_Å": {"H1": "O11 1.02"}, "bader_charges_e": {"H1": 0.65, "O11": -1.19}}, {"state": "HCl", "formula": "HCl", "bonded_neighbours_Å": {"H1": "Cl2 1.28"}, "bader_charges_e": {"H1": 0.29, "Cl2": -0.29}}, {"state": "the surface without its La atom and 3 Cl", "formula": "La₂₃Cl₆₉", "other_starts_relaxed_by_dft_lie_higher_by_eV": [0.01, 0.19, 0.56], "bonded_neighbours_Å": {"Cl55": "La13 2.77, La14 2.88", "Cl73": "La21 2.77, La20 2.88", "Cl63": "La17 2.80, La16 2.80", "Cl85": "La20 2.76, La16 2.98", "Cl81": "La14 2.76, La17 2.98", "La14": "Cl81 2.76, Cl54 2.85, Cl55 2.88, Cl59 2.89, Cl82 2.90, Cl56 2.90, Cl76 2.94", "La20": "Cl85 2.76, Cl61 2.85, Cl73 2.88, Cl84 2.89, Cl68 2.89, Cl70 2.90, Cl69 2.93", "La16": "9 Cl at 2.80 to 3.09"}, "gap_eV": {"r²SCAN+rVV10": 4.16, "HSE06-D3(BJ)": 5.48}, "dipole_e_Å": 0.16, "positions_Å": "La14 18.58 9.74 15.98; La16 22.20 16.32 14.21; La20 18.58 18.67 15.98; Cl55 17.50 12.23 15.02; Cl63 20.38 14.20 14.05; Cl73 17.50 16.18 15.02; Cl81 20.50 11.62 16.61; Cl85 20.50 16.79 16.61"}, {"state": "LaCl(tfac)₂", "formula": "LaC₁₀H₈O₄ClF₆", "bonded_neighbours_Å": {"La1": "O26 2.38, O12 2.38, O3 2.38, O17 2.38, Cl2 2.63"}, "bader_charges_e": {"La1": 2.23, "Cl2": -0.74, "O3": -1.24, "O12": -1.25, "O17": -1.24, "O26": -1.25}, "homo_lumo_gap_eV": {"r²SCAN+rVV10": 3.42, "HSE06-D3(BJ)": 4.26}, "positions_Å": "La1 8.34 10.84 10.14; Cl2 6.07 10.49 8.88; O3 8.68 13.01 11.07; C4 8.72 13.48 12.24; C5 9.04 14.99 12.27; F6 10.24 15.21 11.69; F7 9.09 15.50 13.51; F8 8.12 15.67 11.58; C9 8.51 12.82 13.44; C10 8.19 11.45 13.52; C11 7.94 10.82 14.85; O12 8.10 10.70 12.50; H13 8.58 13.39 14.36; H14 8.15 11.49 15.68; H15 8.54 9.91 14.94; H16 6.89 10.51 14.89; O17 9.80 8.96 10.19; C18 10.90 8.66 9.65; C19 11.45 7.30 10.10; F20 11.62 7.29 11.43; F21 12.62 6.98 9.53; F22 10.57 6.33 9.79; C23 11.63 9.40 8.73; C24 11.21 10.66 8.25; C25 12.04 11.38 7.24; O26 10.14 11.23 8.63; H27 12.56 9.00 8.36; H28 12.95 10.86 6.99; H29 12.27 12.38 7.62; H30 11.44 11.53 6.33"}, {"state": "LaCl₃", "formula": "LaCl₃", "bonded_neighbours_Å": {"La1": "Cl3 2.58, Cl4 2.58, Cl2 2.58"}, "bader_charges_e": {"La1": 2.07, "Cl4": -0.69}}]}, "run_times": ["r²SCAN+rVV10 relaxation in our DFT code, with the learned potential PET-MAD choosing the steps, 17 runs (92 to 122 atoms): 38 to 359 s each on 16 vCPUs (AMD EPYC, Intel Xeon).", "r²SCAN+rVV10 single point in our DFT code, with a search for lower electronic states, 17 runs (92 to 122 atoms): 76 to 301 s each on 16 vCPUs (AMD EPYC, AMD EPYC 9755, Intel Xeon).", "search for low forms with the learned potential PET-MAD and D3(BJ), 7 runs (92 to 122 atoms): 737 to 3,434 s each on 16 vCPUs (AMD EPYC, Intel Xeon).", "search for low forms with the learned potential PET-MAD and D3(BJ) (96 atoms): 1,406 s on 32 vCPUs (AMD EPYC).", "rev-vdW-DF2 single point in our DFT code, with a search for lower electronic states, 5 runs (92 to 122 atoms): 58 to 201 s each on 16 vCPUs (AMD EPYC, AMD EPYC 9755, Intel Xeon 6975P-C).", "RPBE single point in our DFT code, with a search for lower electronic states, 5 runs (92 to 122 atoms): 40 to 172 s each on 16 vCPUs (AMD EPYC, AMD EPYC 9755, Intel Xeon 6975P-C).", "HSE06-D3(BJ) single point in our DFT code, with a search for lower electronic states, 3 runs (92 to 96 atoms): 18 to 22 s each on one H200.", "ωB97M-V single point in our DFT code, with a search for lower electronic states, 3 runs (96 to 122 atoms): 46 to 88 s each on one H100.", "HSE06-D3(BJ) single point in our DFT code, with a search for lower electronic states, 2 runs (109 to 122 atoms): 22 to 23 s each on one H100.", "search for a molecule's low forms with the learned potential OrbMol-v2, 4 runs (2 to 30 atoms): 9 to 156 s each on 8 vCPUs (AMD EPYC).", "r²SCAN+rVV10 relaxation of a molecule in our DFT code, with the learned potential OrbMol-v2 choosing the steps, 4 runs (2 to 30 atoms): 13 to 63 s each on 16 vCPUs (AMD EPYC).", "r²SCAN+rVV10 single point of a molecule in our DFT code, with a search for lower electronic states, 2 runs (15 to 30 atoms): 43 to 195 s each on 16 vCPUs (AMD EPYC, Intel Xeon).", "rev-vdW-DF2 single point of a molecule in our DFT code, with a search for lower electronic states, 2 runs (15 to 30 atoms): 20 to 140 s each on 16 vCPUs (AMD EPYC, Intel Xeon).", "RPBE single point of a molecule in our DFT code, with a search for lower electronic states, 2 runs (15 to 30 atoms): 10 to 70 s each on 16 vCPUs (AMD EPYC, Intel Xeon).", "HSE06-D3(BJ) single point of a molecule in our DFT code, with a search for lower electronic states (15 atoms): 19 s on one H200.", "ωB97M-V single point of a molecule in our DFT code, with a search for lower electronic states (15 atoms): 22 s on one H200.", "r²SCAN+rVV10 single point of a molecule in our DFT code, with a search for lower electronic states, 2 runs (2 to 4 atoms): 37 to 38 s each on 8 vCPUs (AMD EPYC).", "rev-vdW-DF2 single point of a molecule in our DFT code, with a search for lower electronic states, 2 runs (2 to 4 atoms): 21 to 26 s each on 8 vCPUs (AMD EPYC).", "RPBE single point of a molecule in our DFT code, with a search for lower electronic states, 2 runs (2 to 4 atoms): 9 to 13 s each on 8 vCPUs (AMD EPYC).", "HSE06-D3(BJ) single point of a molecule in our DFT code, with a search for lower electronic states, 2 runs (2 to 4 atoms): 17 to 31 s each on 8 vCPUs (AMD EPYC).", "ωB97M-V single point of a molecule in our DFT code, with a search for lower electronic states, 2 runs (2 to 4 atoms): 60 to 78 s each on 8 vCPUs (AMD EPYC).", "ωB97M-V single point in our DFT code, with a search for lower electronic states, 2 runs (92 atoms): 45 to 48 s each on one H200.", "HSE06-D3(BJ) single point of a molecule in our DFT code, with a search for lower electronic states (30 atoms): 300 s on 16 vCPUs (AMD EPYC 9755).", "a run of our DFT code that needed more memory (30 atoms): 100 s on 16 vCPUs (Intel Xeon).", "ωB97M-V single point of a molecule in our DFT code, with a search for lower electronic states (30 atoms): 47 s on one H100.", "r²SCAN+rVV10 single point of the bulk crystal in our DFT code, with a search for lower electronic states (8 atoms): 7 s on 16 vCPUs (AMD EPYC).", "rev-vdW-DF2 single point of the bulk crystal in our DFT code, with a search for lower electronic states (8 atoms): 5 s on 16 vCPUs (AMD EPYC).", "RPBE single point of the bulk crystal in our DFT code, with a search for lower electronic states (8 atoms): 5 s on 16 vCPUs (AMD EPYC).", "HSE06-D3(BJ) single point of the bulk crystal in our DFT code, with a search for lower electronic states (8 atoms): 97 s on 16 vCPUs (AMD EPYC).", "ωB97M-V single point of the bulk crystal in our DFT code, with a search for lower electronic states (8 atoms): 18 s on one H200."]}